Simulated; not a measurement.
{"formula": "MgNb2S4", "space_group": "Pnnm", "property": "dielectric response", "method": {"name": "r²SCAN perturbation theory, at 0 K", "program": "dft", "known_error": "In our tests against measurements, in r²SCAN, electronic permittivities over 5, in transition metals' compounds, were typically 16% too high (12 crystals), and static ones under 20 in those compounds were 13% off (10, mostly measured at room temperature)."}, "notes": ["In our tests on crystals that have gaps under 1.5 eV and no Pb or Bi, the electronic permittivity was up to 40% off.", "The indices and the reflectance, at normal incidence, hold well below the gap and above the vibrations, and the polarisability is by Clausius and Mossotti's relation. A single permittivity is a mean over directions, and the single index and the reflectance follow from the mean electronic permittivity. The principal indices are listed lowest first, and the birefringence is their spread.", "Tensors have x along a and y in the plane of a and b, and a Born tensor is that of the atom at its site's listed position, with a row for each direction of the field. An element's sites are numbered in the structure's order.", "The listed frequencies are harmonic, at Γ and transverse, with each degenerate set given once. Stability away from Γ wasn't calculated."], "caution": "Some of these results are doubtful; see the notes after them.", "values": {"static_permittivity": 13.9, "electronic_permittivity": 11.9, "ionic_permittivity": 2.01, "refractive_index": 3.44, "principal_refractive_indices": [2.566, 3.793, 3.823], "birefringence": 1.257, "reflectance_below_the_gap": 0.302, "electronic_polarisability_Å3_per_formula_unit": 23.7, "static_permittivity_tensor": [[15.6, 0, 0], [0, 9.61, 0], [0, 0, 16.4]], "electronic_permittivity_tensor": [[14.4, 0, 0], [0, 6.58, 0], [0, 0, 14.6]], "born_charges_e": [{"site": "Mg", "mean": 2.62, "tensor": [[1.96, -0.08, 0], [-0.03, 3.87, 0], [0, 0, 2.03]]}, {"site": "Nb", "mean": 0.0, "tensor": [[-0.08, 0.06, 0], [-0.11, 0.13, 0], [0, 0, -0.06]]}, {"site": "S1", "mean": -0.58, "tensor": [[-0.64, 0.38, 0], [0.37, -0.84, 0], [0, 0, -0.25]]}, {"site": "S2", "mean": -0.73, "tensor": [[-0.26, 0.4, 0], [0.34, -1.22, 0], [0, 0, -0.7]]}], "infrared_active_frequencies_cm-1": [167, 177, 180, 215, 216, 273, 276, 294, 308, 314, 334, 352, 354, 368, 370, 416, 434], "permittivity_that_each_adds": [0.02, 0.03, 0.51, 0.02, 0.25, 0.59, 0.04, 0.0, 0.05, 0.01, 0.0, 0.04, 0.22, 0.07, 0.01, 0.14, 0.0], "other_optical_frequencies_cm-1": [60, 63, 101, 136, 153, 177, 185, 205, 272, 273, 282, 289, 292, 336, 337, 339, 344, 352, 359, 362, 398, 423], "highest_polar_longitudinal_frequency_cm-1": 437}, "structure": {"cell": {"a": 5.802, "b": 12.895, "c": 3.386}, "sites": [["Mg", "2a", 0, 0, 0], ["Nb", "4g", 0.0077, 0.2519, 0], ["S", "4g", 0.3273, 0.8714, 0], ["S", "4g", 0.3261, 0.6275, 0]], "relaxed_in": "r²SCAN", "starting_structure": "a guess, made by putting other elements into another crystal's structure, and relaxing or resizing it with learned potentials"}, "ground_state": {"method": "r²SCAN", "program": "dft", "energy_above_hull_meV_per_atom": 0, "magnetic_order": "none"}, "notes_on_the_results": {"notes": ["The k-mesh may be coarse for the vibrations. It wasn't refined further, since a small error in their forces would change the static permittivity by under 4%.", "The least direct gap is only 1.13 eV in r²SCAN, whose gaps are usually too narrow, so the electronic permittivity and the figures that grow with it may be too large. In our tests r²SCAN's ε∞ was 7% above measurement in GaAs, but 29% in Cu₂O, whose band edge has d states.", "Of the 2.01 that the ions add to the mean permittivity, 0.59 comes from the vibration at 273 cm⁻¹ (kinetic energy 60% Mg and 32% S), 0.51 from that at 180 cm⁻¹ (82% Mg) and 0.25 from that at 216 cm⁻¹ (65% Mg, 21% Nb and 14% S). The polar vibrations' mean frequency, weighted by what each adds and taken over inverse squares, is 240 cm⁻¹.", "The lowest optical vibration's kinetic energy is 64% Nb and 36% S, and the highest one's 61% S and 35% Mg.", "The structure's symmetry forbids piezoelectricity.", "The remaining notes are on the crystal's structure and ground state.", "At its size, the gap in r²SCAN is typically 20 to 40% too narrow, by our tests, and can be under half the real one."]}, "run_times": {"this_property": ["r²SCAN DFPT Γ-point phonons, permittivity and Born charges with their ground state (14 atoms, 100 k-points, further k-points of its own for the field's response): 72 s on 16 vCPUs (Intel Xeon)."]}}